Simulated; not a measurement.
{"formula": "Pd3In8Ga", "space_group": "Pm-3m", "property": "electric field gradients and quadrupole couplings", "method": {"name": "r²SCAN", "program": "dft", "known_error": "In our tests on 74 crystals, 83 quadrupole couplings of various elements lay typically 10% from the measured ones, and within 25% four times in five, though small ones can be far off."}, "notes": ["The gradients are for atoms at rest. Vzz is the tensor's principal value of largest size. A coupling is the size of eQVzz/h, for the isotope's tabulated quadrupole moment Q (Stone, IAEA, INDC(NDS)-0833, 2021).", "Spin–orbit coupling is left out, which can move the gradients at and beside In. In our tests it moved some heavy elements' by next to nothing, and Bi's in Bi₂Se₃ by over half."], "caution": "Some of these results are doubtful; see the notes after them.", "values": {"sites": {"Pd": {"Vzz_1e21_V_per_m2": null}, "In": {"Vzz_1e21_V_per_m2": 3.82, "asymmetry": 0.0, "Vzz_axis": "along ⟨111⟩ (towards a neighbouring Ga)", "isotope": "115In", "quadrupole_coupling_size_MHz": 71.3, "highest_NQR_line_MHz": 11.9}, "Ga": {"Vzz_1e21_V_per_m2": 0.0}}}, "structure": {"cell": {"a": 6.445}, "sites": [["Pd", "3c", 0, 0.5, 0.5], ["In", "8g", 0.2543, 0.2543, 0.2543], ["Ga", "1a", 0, 0, 0]], "relaxed_in": "r²SCAN", "starting_structure": "a guess, made by putting other elements into another crystal's structure, and relaxing or resizing it with learned potentials"}, "ground_state": {"method": "r²SCAN", "program": "dft", "energy_above_hull_meV_per_atom": 0, "magnetic_order": "none"}, "notes_on_the_results": {"notes": ["In 10²¹ V/m², Vzz comes out as +0.09 (asymmetry 0.00) at Pd. That isn't given as a value, since it changes much with the k-points.", "Among the atoms of In, Vzz lies along 4 different directions.", "By Löwdin's projections, In's p orbital along the axis of Vzz holds 0.58 electrons, and the two across it 0.65 each on average. These counts move charge from anions to cations, so they compare only between sites with like neighbours, and to about 0.03 electron. In our tests an imbalance of under 0.2 electron followed the gradient poorly."]}, "run_times": {"this_property": ["r²SCAN single point with electric field gradients, 2 runs (12 atoms): 14 s (500 k-points) and 20 s (686 k-points) on 4 vCPUs (AMD EPYC).", "r²SCAN single point (12 atoms, 500 k-points): 23 s on 4 vCPUs (AMD EPYC).", "Together these used 3.8 vCPU-minutes."]}}